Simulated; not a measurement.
{"material": "amorphous SiO₂/largely crystalline HfO₂ with an oxide layer of 50% Ge and 50% Rb, at 3.6×10¹⁴ cations/cm²", "family": "thinner and thicker dipole layers between amorphous silica and largely crystalline hafnia", "design": {"dopant": "Rb", "codopant": "Ge", "share": 50, "cations": 4}, "added_cations_1e14_per_cm2": {"Ge": 1.81, "Rb": 1.81}, "method": "Learned potentials made this structure. NEP89 quenched the two films, and PET-MAD relaxed them, and then, with every mass set to 25 u, melted the middle of the stack at 5000 K, held it at 3200 K for 4.5 ps, cooled it to 1400 K in 9 ps and then to 100 K, and relaxed it. r²SCAN at 500 eV (PAW, Γ point, dipole correction) then relaxed it for up to 12 steps, towards 0.12 eV/Å. Atoms tagged 0 stayed where the potentials put them, and those tagged 2 moved as one body. The undoped stacks' and crystalline oxides' values were calculated beforehand in the DFT code, with the same PAW files. A threshold shift is the vacuum step of a blank, which is the same stack with a layer of HfO₂, less this stack's. The blank's layer has as many cations as this one. What HSE06 adds to the blank is taken from a blank with eight. No cell was tested for whether bonds still join the silica to the hafnia.", "check_against_measurements": "At this dose the method failed its check. With La, Al and Y, mean shifts from the blank were 0.165 V off, where predicting no shift gives 0.166, though the three came out in the measured order. From the stack with no layer, which wasn't the check's zero, they were 0.05 V off. The measured values were interpolated or scaled from other doses, and the other elements and quantities are unchecked at this one. No measured shift was compared for Ge. No measured shift was compared for Rb.", "limits": "There is no silicon channel, gate metal or fixed charge, and the layer was put at the interface by hand. The potentials have no explicit long-range electrostatics. PET-MAD's energies favour large dipoles more than r²SCAN's do, so it probably exaggerates differences between layers. The slab's free faces can set its gap. The melt's height is fixed by an assumed volume for each oxide, which the added thickness mostly repeats.", "note": "This is one small glass. Its step scatters from glass to glass by 0.6 to 1.2 V, depending on the layer, so only the mean of many is a prediction. A state's shares are as the DFT code divides it among the atoms, and another division would give other shares.", "zero_of_the_shifts": "The blank only adds HfO₂ to HfO₂, which should shift nothing, yet its vacuum step lies 0.21 ± 0.05 V from that of the stack with no layer, for an unknown cause. So the zero of these shifts is unsure by about that much, and those from the blank were mostly more negative than the measured ones.", "threshold_shift_of_all_cells_V": {"mean": -0.811, "standard_error": 0.086, "cells": 125, "mean_from_the_stack_with_no_layer": -0.596}, "r2SCAN": {"vacuum_step_hafnia_less_silica_eV": -1.054, "slab_gap_eV": 4.149, "highest_filled_state_shares": {"O": 0.95, "Si": 0.0, "Hf": 0.05, "Ge": 0.0, "Rb": 0.0}, "lowest_empty_state_shares": {"O": 0.54, "Si": 0.01, "Hf": 0.25, "Ge": 0.18, "Rb": 0.02}, "threshold_shift_V": -0.374, "largest_force_left_eV_per_angstrom": 0.075, "dopants": {"Ge": {"effective_coordination_number": 4.39, "oxygen_bond_angstrom": 1.811, "share_of_its_oxygens_on_Si": 0.12, "share_of_its_oxygens_on_Hf": 0.88}, "Rb": {"effective_coordination_number": 5.62, "oxygen_bond_angstrom": 2.961, "share_of_its_oxygens_on_Si": 0.5, "share_of_its_oxygens_on_Hf": 0.58}}, "Si_O_Si_bridges": 47, "oxygens_on_one_Si": 3, "O_O_bonds": 0}, "structure_from_the_learned_potentials": {"cell_angstrom": [10.5, 10.5, 28.0], "elements": "O O O O O Si Si O O O O O O O Si O O Si O O O Si Si Si Si O O Si O O O Si O Si O O O O O O O Si O O O Si O Si O O Si Si O O Si O Si O O Si Si O O O Si O Si O O Si O Si O O O O Hf Hf O Hf Hf O O O O O O O O Hf O O Hf Hf O Hf O Hf Hf O O O Hf O Hf Hf O Hf O Hf O O O O Hf O Hf Hf O Hf O Hf O Hf O O O O O O O O O O O O O O O Hf Hf Hf O O O Ge O O Rb O O Ge Rb", "tags": "000100001100000111100001011101001111100100100110101111101101001110011110211212212211111222212122211111211222112122121222111211122212112221212112111111111", "positions_angstrom": [[8.595, 2.858, 5.247], [7.49, 2.323, 7.557], [4.572, 2.184, 7.842], [4.885, 6.344, 11.784], [8.938, 7.068, 8.498], [7.246, 3.088, 6.148], [4.482, 1.883, 6.252], [7.182, 4.684, 6.431], [7.916, 3.134, 11.87], [6.339, 2.103, 10.043], [0.291, 10.341, 7.912], [3.583, 8.041, 5.795], [9.866, 8.601, 6.205], [5.073, 6.066, 6.359], [10.054, 2.414, 5.849], [10.203, 4.612, 11.678], [2.182, 5.825, 11.996], [4.833, 1.75, 9.432], [3.822, 2.252, 10.582], [5.875, 2.416, 5.568], [7.478, 7.368, 6.397], [3.532, 6.531, 6.399], [8.811, 2.454, 8.479], [5.514, 7.776, 11.212], [6.568, 6.095, 6.934], [8.935, 3.69, 9.475], [2.414, 9.81, 10.442], [3.87, 2.282, 12.363], [2.935, 6.519, 7.92], [3.521, 4.984, 9.893], [10.207, 0.818, 5.511], [3.209, 9.513, 6.383], [3.845, 3.964, 12.363], [10.068, 8.762, 11.651], [0.632, 9.765, 12.417], [10.461, 9.889, 15.293], [9.004, 1.14, 9.407], [2.65, 5.409, 5.586], [6.499, 6.269, 8.555], [4.815, 0.126, 9.442], [4.184, 0.282, 6.007], [2.167, 3.931, 6.126], [1.003, 5.663, 9.654], [8.343, 9.506, 8.024], [10.048, 2.59, 7.459], [7.698, 6.691, 9.545], [9.836, 1.078, 17.284], [9.527, 10.202, 8.921], [8.04, 5.635, 10.719], [0.786, 3.398, 5.423], [3.653, 5.281, 11.471], [2.266, 10.017, 12.038], [9.914, 9.321, 10.17], [4.374, 8.201, 10.155], [0.732, 5.826, 11.25], [2.064, 4.099, 7.761], [3.682, 9.492, 9.481], [3.552, 2.436, 14.202], [1.741, 9.798, 5.787], [8.77, 4.219, 10.977], [8.673, 8.107, 7.229], [3.147, 9.31, 7.985], [0.092, 7.26, 11.52], [5.914, 8.802, 12.428], [7.316, 9.575, 12.805], [3.262, 2.797, 5.722], [2.335, 5.307, 8.832], [6.94, 7.821, 10.414], [7.489, 0.52, 12.049], [6.788, 1.929, 11.602], [8.642, 8.72, 12.373], [0.245, 10.005, 6.321], [3.969, 2.808, 22.686], [5.054, 2.79, 19.078], [5.04, 4.657, 17.131], [1.528, 2.808, 22.747], [8.455, 0.873, 18.634], [2.677, 4.557, 22.321], [9.177, 8.057, 20.732], [1.075, 6.308, 17.292], [0.088, 6.306, 21.222], [9.218, 9.812, 22.683], [5.08, 6.316, 19.125], [10.372, 8.167, 17.106], [2.777, 0.988, 12.433], [2.477, 10.262, 15.459], [10.317, 9.773, 19.074], [9.217, 2.812, 22.685], [6.776, 2.809, 22.74], [2.676, 1.057, 22.32], [6.457, 1.06, 20.922], [7.767, 2.869, 18.966], [7.923, 4.559, 22.314], [3.696, 4.653, 18.618], [1.527, 9.806, 22.745], [0.09, 2.809, 21.216], [9.18, 1.065, 20.729], [0.71, 10.204, 17.22], [3.742, 1.016, 18.659], [7.717, 9.543, 18.669], [10.315, 7.506, 14.284], [10.457, 3.029, 19.033], [2.676, 8.056, 22.322], [4.327, 1.598, 16.782], [8.989, 8.484, 15.282], [5.338, 6.31, 21.212], [6.453, 4.56, 20.923], [7.924, 8.058, 22.314], [7.927, 7.468, 16.658], [6.332, 2.926, 17.499], [3.929, 1.06, 20.735], [2.549, 9.905, 18.197], [6.777, 6.31, 22.738], [3.97, 9.812, 22.692], [8.936, 8.031, 18.639], [3.928, 8.063, 20.735], [3.943, 8.183, 18.532], [7.926, 1.06, 22.312], [1.205, 1.058, 20.931], [0.092, 9.807, 21.216], [5.019, 7.694, 16.996], [8.951, 4.543, 18.594], [2.838, 8.841, 12.992], [5.339, 2.809, 21.213], [7.54, 4.524, 17.018], [7.779, 6.295, 18.951], [7.189, 1.278, 17.042], [1.203, 4.56, 20.935], [1.529, 6.307, 22.753], [3.972, 6.31, 22.689], [1.542, 1.874, 16.487], [6.777, 9.81, 22.74], [5.489, 1.961, 12.564], [2.592, 6.568, 18.58], [9.174, 4.565, 20.73], [3.925, 4.563, 20.732], [9.218, 6.308, 22.694], [4.951, 9.896, 19.106], [1.205, 8.053, 20.934], [1.518, 8.644, 14.515], [5.338, 9.81, 21.217], [6.402, 6.292, 17.466], [10.377, 4.511, 17.03], [6.454, 8.06, 20.923], [2.277, 4.563, 17.104], [3.075, 1.423, 15.514], [7.549, 9.619, 14.399], [2.089, 7.319, 15.847], [8.97, 1.869, 14.744], [10.353, 6.273, 19.009], [2.552, 2.779, 18.801], [1.144, 3.205, 17.67], [3.853, 5.45, 14.743]]}, "structure_after_r2SCAN": {"cell_angstrom": [10.5, 10.5, 28.0], "elements": "O O O O O Si Si O O O O O O O Si O O Si O O O Si Si Si Si O O Si O O O Si O Si O O O O O O O Si O O O Si O Si O O Si Si O O Si O Si O O Si Si O O O Si O Si O O Si O Si O O O O Hf Hf O Hf Hf O O O O O O O O Hf O O Hf Hf O Hf O Hf Hf O O O Hf O Hf Hf O Hf O Hf O O O O Hf O Hf Hf O Hf O Hf O Hf O O O O O O O O O O O O O O O Hf Hf Hf O O O Ge O O Rb O O Ge Rb", "tags": "000100001100000111100001011101001111100100100110101111101101001110011110211212212211111222212122211111211222112122121222111211122212112221212112111111111", "positions_angstrom": [[8.595, 2.858, 5.247], [7.49, 2.323, 7.557], [4.572, 2.184, 7.842], [4.92, 6.469, 11.767], [8.938, 7.068, 8.498], [7.246, 3.088, 6.148], [4.482, 1.883, 6.252], [7.182, 4.684, 6.431], [7.924, 3.226, 11.866], [6.362, 2.215, 10.006], [0.291, 10.341, 7.912], [3.583, 8.041, 5.795], [9.866, 8.601, 6.205], [5.073, 6.066, 6.359], [10.054, 2.414, 5.849], [10.22, 4.69, 11.664], [2.228, 5.879, 11.982], [4.863, 1.812, 9.424], [3.855, 2.334, 10.558], [5.875, 2.416, 5.568], [7.478, 7.368, 6.397], [3.532, 6.531, 6.399], [8.811, 2.454, 8.479], [5.545, 7.899, 11.203], [6.568, 6.095, 6.934], [8.94, 3.707, 9.468], [2.445, 10.022, 10.406], [3.915, 2.431, 12.338], [2.935, 6.519, 7.92], [3.54, 5.036, 9.877], [10.207, 0.818, 5.511], [3.209, 9.513, 6.383], [3.996, 4.096, 12.31], [10.111, 8.845, 11.658], [0.627, 9.962, 12.33], [10.601, 10.476, 15.294], [9.013, 1.143, 9.405], [2.65, 5.409, 5.586], [6.499, 6.269, 8.555], [4.864, 0.186, 9.429], [4.184, 0.282, 6.007], [2.167, 3.931, 6.126], [1.017, 5.724, 9.658], [8.343, 9.506, 8.024], [10.048, 2.59, 7.459], [7.688, 6.733, 9.536], [10.051, 1.73, 17.275], [9.527, 10.202, 8.921], [8.048, 5.694, 10.714], [0.786, 3.398, 5.423], [3.71, 5.392, 11.437], [2.244, 10.288, 11.983], [9.944, 9.286, 10.134], [4.356, 8.314, 10.195], [0.767, 5.905, 11.257], [2.064, 4.099, 7.761], [3.694, 9.589, 9.468], [3.656, 2.676, 14.158], [1.741, 9.798, 5.787], [8.79, 4.284, 10.956], [8.673, 8.107, 7.229], [3.147, 9.31, 7.985], [0.161, 7.338, 11.61], [5.982, 8.913, 12.415], [7.378, 9.723, 12.752], [3.262, 2.797, 5.722], [2.335, 5.307, 8.832], [6.943, 7.9, 10.363], [7.532, 0.606, 11.903], [6.81, 2.018, 11.56], [8.67, 8.81, 12.351], [0.245, 10.005, 6.321], [4.196, 3.516, 22.754], [5.271, 3.49, 19.127], [5.263, 5.348, 17.181], [1.754, 3.515, 22.814], [8.731, 1.584, 18.694], [2.903, 5.265, 22.389], [9.404, 8.764, 20.8], [1.299, 6.941, 17.348], [0.315, 7.014, 21.29], [9.444, 10.52, 22.75], [5.295, 7.002, 19.194], [10.642, 8.816, 17.162], [2.674, 1.279, 12.411], [2.61, 10.727, 15.606], [10.552, 10.482, 19.122], [9.444, 3.519, 22.752], [7.002, 3.517, 22.807], [2.902, 1.764, 22.388], [6.683, 1.767, 20.989], [7.998, 3.579, 19.052], [8.149, 5.266, 22.381], [3.927, 5.325, 18.68], [1.754, 10.513, 22.813], [0.317, 3.516, 21.284], [9.406, 1.773, 20.796], [0.925, 10.852, 17.235], [3.96, 1.689, 18.734], [7.974, 10.269, 18.746], [10.45, 8.012, 14.383], [10.662, 3.668, 19.093], [2.903, 8.763, 22.39], [4.52, 2.18, 16.824], [9.162, 9.068, 15.328], [5.565, 7.017, 21.28], [6.679, 5.267, 20.99], [8.15, 8.766, 22.382], [8.156, 8.158, 16.789], [6.6, 3.643, 17.592], [4.156, 1.767, 20.802], [2.762, 10.588, 18.277], [7.003, 7.017, 22.806], [4.196, 10.519, 22.76], [9.17, 8.734, 18.706], [4.154, 8.771, 20.803], [4.16, 8.888, 18.609], [8.152, 1.767, 22.38], [1.431, 1.766, 20.998], [0.318, 10.514, 21.283], [5.261, 8.427, 17.095], [9.182, 5.258, 18.67], [2.884, 9.2, 12.999], [5.565, 3.516, 21.281], [7.788, 5.246, 17.1], [7.996, 7.004, 19.045], [7.426, 1.996, 17.105], [1.429, 5.267, 21.003], [1.756, 7.014, 22.82], [4.199, 7.017, 22.756], [1.778, 2.467, 16.558], [7.004, 10.517, 22.808], [5.513, 2.002, 12.524], [2.824, 7.248, 18.596], [9.4, 5.272, 20.797], [4.152, 5.271, 20.8], [9.444, 7.016, 22.761], [5.176, 10.593, 19.179], [1.431, 8.761, 21.001], [1.662, 9.134, 14.585], [5.565, 10.518, 21.284], [6.609, 6.996, 17.558], [10.608, 5.16, 17.107], [6.681, 8.768, 20.991], [2.501, 5.186, 17.195], [3.269, 1.869, 15.609], [7.638, 9.945, 14.324], [2.301, 7.772, 15.808], [9.099, 2.383, 14.734], [10.573, 6.956, 19.072], [2.761, 3.43, 18.884], [1.368, 3.828, 17.74], [3.907, 5.695, 14.724]]}, "run_times": ["melt and quench of 2 cells with the learned potential PET-MAD, 64 runs (153 atoms): 1,929 to 5,661 s each on 4 vCPUs (AMD EPYC, Intel Xeon).", "r²SCAN relaxation, 128 runs (153 atoms): 96 to 841 s each on 16 vCPUs (AMD EPYC, Intel Xeon).", "HSE06 single point, 4 runs (153 atoms): 446 to 728 s each on 16 vCPUs (AMD EPYC, Intel Xeon)."]}